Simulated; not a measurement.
{"material": "amorphous Zr₀.₆Al₀.₄O₁.₈ on Si", "family": "amorphous insulators on silicon, germanium and other cubic channels", "design": {"channel": "Si", "host": "Zr", "guest": "Al", "share": 0.4, "nitrogen": 0}, "what": "one periodic stack of amorphous Zr₀.₆Al₀.₄O₁.₈ and Si(001), with two interfaces", "formula": "Al16Zr24O88Si88", "method": "A stack is periodic, with two abrupt interfaces on Si(001), and has no native oxide, interlayer, hydrogen or fixed charge. The insulator has just enough extra anions to take the electrons of the faces' cut bonds. The insulator was melted and quenched between the faces by the learned potential PET-MAD, with every mass set to 25 u, under restraints that keep the channel whole, its back bonds free of anions, the anions apart and the film unpolarised. Then r²SCAN relaxed it for up to about eight steps at one k-point, with the channel's inner planes held, and lined up the two sides by the potentials at their atoms. The insulator's edges are medians over 6 cells of the glass alone, which PET-MAD quenched and r²SCAN relaxed. They are from PBE0 with 1/ε∞ of exact exchange, in one snapshot of PET-MAD's zero-point and 300 K vibrations. The channel's edges are HSE06's at r²SCAN's lattice, with the valence edge raised as spin–orbit coupling raises r²SCAN's. The code is our DFT code, but for the channel's lattice and spin–orbit shift and the glass's ε∞, which are VASP's.", "check_against_measurements": {"summary": "This method failed its check, against internal photoemission from one group on 12 channels and photoemission from seven groups on silicon. Between channels, a change in the insulator's conduction edge over the channel's valence edge was 0.68 eV off (root mean square), where 0.5 was allowed and predicting no change gives 0.70. A change of insulator was 0.69 eV off for electrons, against 0.64, and 0.87 for holes, against 0.92. Without silica, both were about twice as far off as predicting no change. Against internal photoemission, the conduction edges of insulators other than silica lay 0.5 eV too low on silicon, on average, and 0.5 eV too high on germanium. Barriers for holes were 0.7 eV too high on average, and Al₂O₃'s and HfO₂'s on silicon 0.9 to 2.3 eV too high. Nine of the alloy channels weren't compared, SiGe among them. The channel's gap, which the barrier for electrons subtracts, is unchecked, as are the density, the permittivity and the bonds.", "properties": {}}, "caveats": ["The potential feels no long-range field, and it sets where the ions near the interface end up, and so the interface's dipole. Melting eight pairs again in r²SCAN moved their mean barriers by up to 0.7 eV, and the standard errors leave that out.", "A stack has a gap if r²SCAN gives it over 0.3 eV at its one k-point. The others are averaged in, and the mean is unsound if they are the majority.", "By our own rule, a cell is partly crystallised if its cations' strongest Bragg peak is over half a perfect crystal's. Glassy ones have 0.15 to 0.4 of it, and some lie between.", "The hybrid's gaps of these glasses can miss those of real films by about 2 eV either way. Silica's is 9.9 eV against a measured 8.9 (Afanas'ev and Stesmans, 2000)."], "why_null": "On silicon, melts by this potential put the conduction edges of Al₂O₃, AlN and ZrO₂ 0.9 to 1.7 eV below those from internal photoemission, so such melts' barriers are left null where the cations are mostly Al or mostly Zr.", "against_photoemission": "This very pair wasn't compared. In the check's ZrO₂ on Si, the insulator's conduction edge over the channel's valence edge is 0.57 eV below the median of 3 series of measurements (whose values span 1.0 eV), and the barrier for holes is 0.30 eV above the median of 3 series of measurements (whose values span 0.6 eV). This design may miss by another amount.", "this_stack": {"electron_barrier_ev": null, "hole_barrier_ev": null, "r2scan_gap_at_one_k_point_ev": 1.3}, "mean_of_all_stacks": {"electron_barrier_ev": null, "hole_barrier_ev": null, "percent_with_a_gap": 100.0}, "partly_crystallised": false, "strongest_bragg_peak_of_the_cations": 0.22, "mean_atom_of_the_channel_faces": {"bonds_to_insulator_anions": 2.0, "bonds_to_insulator_cations": 0.0, "bonds_along_the_face": 0.0, "share_with_under_four_bonds": 0.0}, "largest_force_left_ev_angstrom": 0.067, "quench_ps": 14.1, "structure_from_learned_potential": {"lattice_angstrom": [[10.88, 0.0, 0.0], [0.0, 10.88, 0.0], [0.0, 0.0, 29.878]], "sites_fractional": [["Si", 0.0165, 0.0323, 0.4563], ["Si", 0.2268, 0.2346, 0.4574], ["Si", 0.0113, 0.5401, 0.4587], ["Si", 0.2348, 0.7312, 0.4574], ["Si", 0.523, 0.017, 0.458], ["Si", 0.7254, 0.2306, 0.4531], ["Si", 0.5242, 0.5201, 0.4566], ["Si", 0.7282, 0.7348, 0.4534], ["Si", 0.117, 0.3814, 0.4148], ["Si", 0.3735, 0.1247, 0.4135], ["Si", 0.125, 0.8787, 0.4138], ["Si", 0.375, 0.6234, 0.4116], ["Si", 0.6219, 0.3758, 0.4094], ["Si", 0.8749, 0.1302, 0.409], ["Si", 0.6218, 0.8775, 0.4096], ["Si", 0.8741, 0.6322, 0.4083], ["Si", 0.0005, 0.2561, 0.365], ["Si", 0.2512, 0.9995, 0.3662], ["Si", 0.0023, 0.7565, 0.3647], ["Si", 0.2488, 0.4978, 0.3663], ["Si", 0.4958, 0.2493, 0.3652], ["Si", 0.7518, 0.9997, 0.3645], ["Si", 0.4976, 0.7496, 0.3648], ["Si", 0.7511, 0.4995, 0.3644], ["Si", 0.125, 0.125, 0.3186], ["Si", 0.375, 0.375, 0.3186], ["Si", 0.125, 0.625, 0.3186], ["Si", 0.375, 0.875, 0.3186], ["Si", 0.625, 0.125, 0.3186], ["Si", 0.875, 0.375, 0.3186], ["Si", 0.625, 0.625, 0.3186], ["Si", 0.875, 0.875, 0.3186], ["Si", 0.0, 0.0, 0.2731], ["Si", 0.25, 0.25, 0.2731], ["Si", 0.0, 0.5, 0.2731], ["Si", 0.25, 0.75, 0.2731], ["Si", 0.5, 0.0, 0.2731], ["Si", 0.75, 0.25, 0.2731], ["Si", 0.5, 0.5, 0.2731], ["Si", 0.75, 0.75, 0.2731], ["Si", 0.125, 0.375, 0.2276], ["Si", 0.375, 0.125, 0.2276], ["Si", 0.125, 0.875, 0.2276], ["Si", 0.375, 0.625, 0.2276], ["Si", 0.625, 0.375, 0.2276], ["Si", 0.875, 0.125, 0.2276], ["Si", 0.625, 0.875, 0.2276], ["Si", 0.875, 0.625, 0.2276], ["Si", 0.0, 0.25, 0.1821], ["Si", 0.25, 0.0, 0.1821], ["Si", 0.0, 0.75, 0.1821], ["Si", 0.25, 0.5, 0.1821], ["Si", 0.5, 0.25, 0.1821], ["Si", 0.75, 0.0, 0.1821], ["Si", 0.5, 0.75, 0.1821], ["Si", 0.75, 0.5, 0.1821], ["Si", 0.125, 0.125, 0.1365], ["Si", 0.375, 0.375, 0.1365], ["Si", 0.125, 0.625, 0.1365], ["Si", 0.375, 0.875, 0.1365], ["Si", 0.625, 0.125, 0.1365], ["Si", 0.875, 0.375, 0.1365], ["Si", 0.625, 0.625, 0.1365], ["Si", 0.875, 0.875, 0.1365], ["Si", 0.0031, 0.9944, 0.091], ["Si", 0.2506, 0.2526, 0.0913], ["Si", 0.9951, 0.5021, 0.0902], ["Si", 0.2518, 0.7539, 0.0895], ["Si", 0.4975, 0.9972, 0.0901], ["Si", 0.7488, 0.2552, 0.0919], ["Si", 0.4978, 0.5032, 0.0892], ["Si", 0.7514, 0.7482, 0.0887], ["Si", 0.1255, 0.3797, 0.0469], ["Si", 0.3743, 0.1279, 0.0454], ["Si", 0.128, 0.8753, 0.0415], ["Si", 0.3784, 0.6344, 0.0423], ["Si", 0.6279, 0.3803, 0.0441], ["Si", 0.8761, 0.1257, 0.0506], ["Si", 0.6198, 0.8689, 0.0436], ["Si", 0.8757, 0.6237, 0.0401], ["Si", 0.0162, 0.232, 0.0057], ["Si", 0.228, 0.0321, 0.9985], ["Si", 0.0283, 0.7249, 0.9956], ["Si", 0.2353, 0.52, 0.0016], ["Si", 0.5257, 0.2292, 0.0025], ["Si", 0.7326, 0.0197, 0.0075], ["Si", 0.5217, 0.7318, 0.9901], ["Si", 0.7272, 0.519, 0.9937], ["Zr", 0.251, 0.5099, 0.6424], ["O", 0.3926, 0.9133, 0.5852], ["Zr", 0.1914, 0.2858, 0.8531], ["O", 0.8127, 0.4572, 0.8557], ["O", 0.8395, 0.582, 0.7045], ["O", 0.5939, 0.9178, 0.6368], ["Zr", 0.9553, 0.1807, 0.6405], ["Zr", 0.6525, 0.5468, 0.8707], ["O", 0.0143, 0.3431, 0.87], ["O", 0.6286, 0.1221, 0.9922], ["O", 0.9076, 0.7937, 0.6656], ["O", 0.2301, 0.3472, 0.6096], ["O", 0.5547, 0.204, 0.8266], ["O", 0.1531, 0.4311, 0.8019], ["O", 0.9086, 0.5766, 0.6084], ["Al", 0.155, 0.7598, 0.8464], ["O", 0.7462, 0.7011, 0.8893], ["O", 0.3035, 0.7759, 0.5022], ["Zr", 0.8451, 0.6428, 0.5492], ["O", 0.9484, 0.2812, 0.9608], ["O", 0.938, 0.3677, 0.7708], ["Zr", 0.4659, 0.8459, 0.8767], ["O", 0.3907, 0.5048, 0.6897], ["O", 0.8636, 0.9697, 0.8773], ["O", 0.4835, 0.7769, 0.9396], ["O", 0.3098, 0.452, 0.9631], ["O", 0.5522, 0.151, 0.6578], ["Al", 0.2712, 0.5312, 0.8215], ["Zr", 0.9782, 0.4941, 0.8238], ["Zr", 0.5257, 0.064, 0.5946], ["O", 0.1696, 0.3998, 0.7027], ["Al", 0.594, 0.3049, 0.781], ["O", 0.7918, 0.9725, 0.9612], ["O", 0.9776, 0.7766, 0.9479], ["Zr", 0.8536, 0.331, 0.9087], ["Zr", 0.7757, 0.5125, 0.6482], ["O", 0.6272, 0.1226, 0.4672], ["O", 0.1241, 0.1302, 0.4709], ["Zr", 0.8381, 0.9334, 0.5501], ["O", 0.4856, 0.4742, 0.5075], ["O", 0.6239, 0.6307, 0.6504], ["O", 0.9415, 0.9964, 0.5013], ["O", 0.0925, 0.5992, 0.6734], ["Al", 0.3291, 0.8675, 0.6376], ["Zr", 0.8911, 0.2016, 0.7488], ["O", 0.6892, 0.3496, 0.6402], ["O", 0.5341, 0.681, 0.741], ["O", 0.287, 0.2916, 0.5024], ["O", 0.0308, 0.6469, 0.8631], ["O", 0.1252, 0.1122, 0.6381], ["O", 0.7656, 0.4653, 0.9437], ["O", 0.2788, 0.2291, 0.7975], ["O", 0.886, 0.2635, 0.5873], ["O", 0.038, 0.868, 0.8402], ["Al", 0.4891, 0.6308, 0.6858], ["O", 0.9317, 0.5343, 0.5054], ["O", 0.5291, 0.4355, 0.8941], ["O", 0.9236, 0.1108, 0.8028], ["O", 0.769, 0.7709, 0.7875], ["Zr", 0.0544, 0.7262, 0.6233], ["O", 0.4705, 0.2436, 0.7472], ["O", 0.1187, 0.1324, 0.989], ["Al", 0.9911, 0.0215, 0.8439], ["O", 0.5187, 0.9086, 0.8143], ["Zr", 0.4137, 0.0731, 0.7924], ["Zr", 0.9054, 0.7805, 0.888], ["O", 0.4258, 0.7422, 0.6501], ["O", 0.3862, 0.037, 0.8639], ["O", 0.8009, 0.1199, 0.6768], ["Zr", 0.3061, 0.348, 0.7424], ["O", 0.6965, 0.0529, 0.5668], ["O", 0.2798, 0.0004, 0.9493], ["O", 0.4894, 0.2693, 0.9517], ["O", 0.7687, 0.2943, 0.4995], ["O", 0.2799, 0.456, 0.8728], ["O", 0.7289, 0.1927, 0.9012], ["O", 0.9875, 0.6109, 0.7697], ["O", 0.0409, 0.8767, 0.7362], ["O", 0.5245, 0.6676, 0.8394], ["O", 0.7401, 0.7943, 0.592], ["O", 0.9083, 0.0037, 0.6096], ["O", 0.4219, 0.483, 0.592], ["Al", 0.6792, 0.2308, 0.68], ["O", 0.5502, 0.2474, 0.5623], ["Al", 0.7464, 0.0305, 0.9103], ["O", 0.2723, 0.0123, 0.7572], ["O", 0.7811, 0.7826, 0.5022], ["Al", 0.245, 0.0048, 0.8931], ["Al", 0.5125, 0.5811, 0.7882], ["O", 0.9664, 0.7789, 0.5633], ["Zr", 0.7256, 0.31, 0.5632], ["O", 0.6926, 0.5092, 0.5666], ["Al", 0.2557, 0.2002, 0.6353], ["Zr", 0.6193, 0.8464, 0.762], ["Zr", 0.0042, 0.4794, 0.7168], ["Al", 0.4192, 0.8329, 0.5348], ["O", 0.623, 0.6223, 0.9811], ["O", 0.3183, 0.2194, 0.6891], ["O", 0.2676, 0.845, 0.8786], ["O", 0.3374, 0.2459, 0.8933], ["Zr", 0.8998, 0.761, 0.736], ["O", 0.1313, 0.6189, 0.9832], ["O", 0.9156, 0.3524, 0.6772], ["O", 0.3453, 0.9974, 0.671], ["O", 0.1275, 0.631, 0.47], ["O", 0.1247, 0.0938, 0.8688], ["O", 0.5223, 0.0126, 0.7392], ["Zr", 0.1545, 0.9921, 0.7051], ["Al", 0.5312, 0.5532, 0.557], ["Zr", 0.7808, 0.9257, 0.6518], ["O", 0.492, 0.9556, 0.5066], ["O", 0.7052, 0.2624, 0.7389], ["Zr", 0.5191, 0.17, 0.8916], ["O", 0.5178, 0.715, 0.5601], ["O", 0.7517, 0.894, 0.7177], ["Zr", 0.3762, 0.3248, 0.5591], ["O", 0.6168, 0.4606, 0.7997], ["O", 0.2032, 0.639, 0.5996], ["O", 0.3827, 0.4885, 0.7816], ["O", 0.0268, 0.1333, 0.7126], ["O", 0.3577, 0.1597, 0.5923], ["Al", 0.3835, 0.3956, 0.9166], ["O", 0.63, 0.6254, 0.4687], ["Al", 0.4415, 0.1064, 0.6983], ["O", 0.5902, 0.9924, 0.8988], ["O", 0.1704, 0.8554, 0.6511], ["O", 0.2527, 0.6829, 0.8126], ["Al", 0.5807, 0.7644, 0.6145]]}, "structure_after_r2scan": {"lattice_angstrom": [[10.88, 0.0, 0.0], [0.0, 10.88, 0.0], [0.0, 0.0, 29.878]], "sites_fractional": [["Si", 0.0197, 0.03, 0.4546], ["Si", 0.2282, 0.2316, 0.4568], ["Si", 0.0161, 0.5365, 0.4561], ["Si", 0.2348, 0.7294, 0.4553], ["Si", 0.5253, 0.0172, 0.4598], ["Si", 0.7295, 0.2285, 0.4524], ["Si", 0.5242, 0.5179, 0.4557], ["Si", 0.7292, 0.73, 0.4521], ["Si", 0.12, 0.3785, 0.4142], ["Si", 0.3751, 0.1227, 0.4141], ["Si", 0.1257, 0.8769, 0.4128], ["Si", 0.3756, 0.6214, 0.4109], ["Si", 0.6236, 0.3737, 0.4098], ["Si", 0.8767, 0.1281, 0.4084], ["Si", 0.6217, 0.8765, 0.4108], ["Si", 0.8762, 0.6301, 0.4074], ["Si", 0.001, 0.2553, 0.3644], ["Si", 0.252, 0.9993, 0.3658], ["Si", 0.0024, 0.7561, 0.3639], ["Si", 0.2489, 0.4968, 0.3655], ["Si", 0.4965, 0.248, 0.3652], ["Si", 0.7509, 0.9989, 0.3645], ["Si", 0.498, 0.7494, 0.3647], ["Si", 0.7508, 0.4987, 0.3641], ["Si", 0.125, 0.125, 0.3186], ["Si", 0.375, 0.375, 0.3186], ["Si", 0.125, 0.625, 0.3186], ["Si", 0.375, 0.875, 0.3186], ["Si", 0.625, 0.125, 0.3186], ["Si", 0.875, 0.375, 0.3186], ["Si", 0.625, 0.625, 0.3186], ["Si", 0.875, 0.875, 0.3186], ["Si", 0.0, 0.0, 0.2731], ["Si", 0.25, 0.25, 0.2731], ["Si", 0.0, 0.5, 0.2731], ["Si", 0.25, 0.75, 0.2731], ["Si", 0.5, 0.0, 0.2731], ["Si", 0.75, 0.25, 0.2731], ["Si", 0.5, 0.5, 0.2731], ["Si", 0.75, 0.75, 0.2731], ["Si", 0.125, 0.375, 0.2276], ["Si", 0.375, 0.125, 0.2276], ["Si", 0.125, 0.875, 0.2276], ["Si", 0.375, 0.625, 0.2276], ["Si", 0.625, 0.375, 0.2276], ["Si", 0.875, 0.125, 0.2276], ["Si", 0.625, 0.875, 0.2276], ["Si", 0.875, 0.625, 0.2276], ["Si", 0.0, 0.25, 0.1821], ["Si", 0.25, 0.0, 0.1821], ["Si", 0.0, 0.75, 0.1821], ["Si", 0.25, 0.5, 0.1821], ["Si", 0.5, 0.25, 0.1821], ["Si", 0.75, 0.0, 0.1821], ["Si", 0.5, 0.75, 0.1821], ["Si", 0.75, 0.5, 0.1821], ["Si", 0.125, 0.125, 0.1365], ["Si", 0.375, 0.375, 0.1365], ["Si", 0.125, 0.625, 0.1365], ["Si", 0.375, 0.875, 0.1365], ["Si", 0.625, 0.125, 0.1365], ["Si", 0.875, 0.375, 0.1365], ["Si", 0.625, 0.625, 0.1365], ["Si", 0.875, 0.875, 0.1365], ["Si", 0.0034, 0.9936, 0.0912], ["Si", 0.2515, 0.2509, 0.0913], ["Si", 0.9966, 0.5005, 0.0902], ["Si", 0.2522, 0.753, 0.0894], ["Si", 0.4982, 0.9961, 0.0901], ["Si", 0.7495, 0.2539, 0.092], ["Si", 0.4993, 0.502, 0.0894], ["Si", 0.7522, 0.7465, 0.0888], ["Si", 0.1266, 0.3776, 0.0468], ["Si", 0.3736, 0.1249, 0.045], ["Si", 0.1264, 0.8733, 0.0412], ["Si", 0.3785, 0.6316, 0.0425], ["Si", 0.6274, 0.3772, 0.0438], ["Si", 0.876, 0.124, 0.0508], ["Si", 0.6206, 0.8672, 0.0436], ["Si", 0.8762, 0.6212, 0.0397], ["Si", 0.0167, 0.2299, 0.0066], ["Si", 0.2261, 0.0292, 0.9986], ["Si", 0.0293, 0.7205, 0.9956], ["Si", 0.2369, 0.5166, 0.0018], ["Si", 0.5259, 0.2251, 0.0027], ["Si", 0.7339, 0.0174, 0.0077], ["Si", 0.5225, 0.7282, 0.9915], ["Si", 0.7273, 0.5155, 0.994], ["Zr", 0.2533, 0.5013, 0.642], ["O", 0.3838, 0.909, 0.5844], ["Zr", 0.1928, 0.2782, 0.8528], ["O", 0.8142, 0.4519, 0.8555], ["O", 0.8395, 0.561, 0.6974], ["O", 0.5921, 0.915, 0.631], ["Zr", 0.9643, 0.1561, 0.6402], ["Zr", 0.6555, 0.5399, 0.8724], ["O", 0.0148, 0.335, 0.8699], ["O", 0.6294, 0.119, 0.9916], ["O", 0.9116, 0.7825, 0.6637], ["O", 0.2333, 0.3391, 0.6097], ["O", 0.5577, 0.1932, 0.8258], ["O", 0.1546, 0.4227, 0.803], ["O", 0.9107, 0.5654, 0.6046], ["Al", 0.1575, 0.7519, 0.8458], ["O", 0.7454, 0.6983, 0.8889], ["O", 0.305, 0.7804, 0.4991], ["Zr", 0.8447, 0.6255, 0.545], ["O", 0.9471, 0.281, 0.9619], ["O", 0.9425, 0.3537, 0.7705], ["Zr", 0.4688, 0.84, 0.8777], ["O", 0.3929, 0.4993, 0.6888], ["O", 0.8664, 0.9627, 0.8772], ["O", 0.4838, 0.7728, 0.9405], ["O", 0.3104, 0.4488, 0.9626], ["O", 0.5539, 0.1429, 0.6557], ["Al", 0.2736, 0.5226, 0.8215], ["Zr", 0.9782, 0.4833, 0.8223], ["Zr", 0.5218, 0.057, 0.5901], ["O", 0.1731, 0.3906, 0.7033], ["Al", 0.5986, 0.2912, 0.7795], ["O", 0.7949, 0.9701, 0.9616], ["O", 0.979, 0.7688, 0.9469], ["Zr", 0.8555, 0.3258, 0.9091], ["Zr", 0.7649, 0.5082, 0.6398], ["O", 0.6311, 0.1216, 0.4687], ["O", 0.1253, 0.1278, 0.4711], ["Zr", 0.8527, 0.9156, 0.5484], ["O", 0.4835, 0.4721, 0.5065], ["O", 0.6218, 0.628, 0.6495], ["O", 0.9459, 0.9903, 0.5001], ["O", 0.0897, 0.5815, 0.6701], ["Al", 0.3283, 0.8606, 0.6372], ["Zr", 0.8951, 0.19, 0.7462], ["O", 0.7052, 0.3328, 0.6362], ["O", 0.5357, 0.6696, 0.7412], ["O", 0.2882, 0.287, 0.5024], ["O", 0.0315, 0.6387, 0.8608], ["O", 0.1353, 0.0968, 0.6388], ["O", 0.7639, 0.4628, 0.9431], ["O", 0.2802, 0.2193, 0.797], ["O", 0.907, 0.2475, 0.5876], ["O", 0.0422, 0.8616, 0.8405], ["Al", 0.489, 0.6266, 0.6854], ["O", 0.935, 0.5216, 0.5023], ["O", 0.53, 0.4264, 0.8932], ["O", 0.9248, 0.1014, 0.8016], ["O", 0.775, 0.7665, 0.7871], ["Zr", 0.0552, 0.7131, 0.6214], ["O", 0.4734, 0.2314, 0.7466], ["O", 0.1183, 0.1312, 0.9884], ["Al", 0.9926, 0.0143, 0.8432], ["O", 0.5198, 0.899, 0.8146], ["Zr", 0.416, 0.0611, 0.7926], ["Zr", 0.9075, 0.7729, 0.8869], ["O", 0.4276, 0.7383, 0.6497], ["O", 0.3889, 0.0285, 0.8647], ["O", 0.8003, 0.0985, 0.6744], ["Zr", 0.3093, 0.3365, 0.7422], ["O", 0.7112, 0.0635, 0.567], ["O", 0.2765, 0.9947, 0.9493], ["O", 0.4882, 0.2639, 0.9515], ["O", 0.7796, 0.2855, 0.4996], ["O", 0.2829, 0.4466, 0.8726], ["O", 0.7322, 0.1866, 0.9013], ["O", 0.9804, 0.593, 0.7662], ["O", 0.0434, 0.8508, 0.7365], ["O", 0.5298, 0.6553, 0.8383], ["O", 0.7418, 0.7881, 0.5915], ["O", 0.9154, 0.9852, 0.6084], ["O", 0.4252, 0.4776, 0.5914], ["Al", 0.6856, 0.2159, 0.6771], ["O", 0.5496, 0.2397, 0.5604], ["Al", 0.7495, 0.0242, 0.9103], ["O", 0.2731, 0.9969, 0.7596], ["O", 0.7839, 0.7746, 0.5016], ["Al", 0.2457, 0.9968, 0.8928], ["Al", 0.5168, 0.5667, 0.7878], ["O", 0.9691, 0.767, 0.5607], ["Zr", 0.7406, 0.2517, 0.5621], ["O", 0.6914, 0.5214, 0.5675], ["Al", 0.2591, 0.1927, 0.6354], ["Zr", 0.6204, 0.8338, 0.7628], ["Zr", 0.0001, 0.4607, 0.7137], ["Al", 0.4163, 0.8317, 0.5342], ["O", 0.6228, 0.6184, 0.981], ["O", 0.3232, 0.2101, 0.6887], ["O", 0.2708, 0.8368, 0.8782], ["O", 0.3392, 0.2376, 0.8927], ["Zr", 0.8985, 0.7436, 0.7332], ["O", 0.1331, 0.6155, 0.983], ["O", 0.9278, 0.3118, 0.6822], ["O", 0.3475, 0.9841, 0.6734], ["O", 0.1286, 0.6298, 0.4702], ["O", 0.1268, 0.0865, 0.868], ["O", 0.5249, 0.0022, 0.7394], ["Zr", 0.1583, 0.9704, 0.7068], ["Al", 0.5312, 0.5506, 0.5555], ["Zr", 0.7801, 0.9107, 0.6493], ["O", 0.4966, 0.9617, 0.511], ["O", 0.708, 0.247, 0.7366], ["Zr", 0.5214, 0.1645, 0.8912], ["O", 0.5131, 0.7131, 0.5589], ["O", 0.7401, 0.8638, 0.7125], ["Zr", 0.3797, 0.3206, 0.5583], ["O", 0.6211, 0.4464, 0.7972], ["O", 0.2073, 0.631, 0.5988], ["O", 0.3846, 0.4772, 0.7816], ["O", 0.0257, 0.1005, 0.7124], ["O", 0.3601, 0.1531, 0.5922], ["Al", 0.3848, 0.3869, 0.9171], ["O", 0.6313, 0.6217, 0.4689], ["Al", 0.4471, 0.0969, 0.6975], ["O", 0.5933, 0.9866, 0.8985], ["O", 0.1718, 0.8403, 0.6514], ["O", 0.2538, 0.6737, 0.8119], ["Al", 0.5784, 0.7588, 0.6125]]}, "definitions": "The barrier for holes is the channel's valence edge less the insulator's, and that for electrons is the insulator's conduction edge less the channel's. By our own rule, the glass's valence edge passes over one filled level for every 20 anions, which in oxides usually puts it 0.2 to 0.7 eV under the highest, and with nitrogen can put it further. Its conduction edge passes over up to as many empty levels that are spread over fewer than ten atoms.", "run_times": ["r²SCAN and HSE06 on the channel's crystal in our DFT code (8 atoms): 26 s on 16 vCPUs (Intel Xeon).", "melt, quench and vibrations of the glass with PET-MAD, 6 runs (112 atoms): 2,454 to 3,212 s each on 4 vCPUs (AMD EPYC).", "r²SCAN relaxation of the glass in our DFT code, 6 runs (112 atoms): 98 to 473 s each on 16 vCPUs (AMD EPYC, Intel Xeon).", "levels of the glass in our DFT code, once with HSE06 and twice with dielectric-dependent PBE0, 6 runs (112 atoms): 279 to 484 s each on 16 vCPUs (AMD EPYC, Intel Xeon).", "melt and quench of the insulator on the channel with PET-MAD, 10 runs (216 atoms): 499 to 1,306 s each on 16 vCPUs (AMD EPYC, Intel Xeon).", "r²SCAN relaxation of the stack in our DFT code, 10 runs (216 atoms): 125 to 631 s each on 16 vCPUs (Intel Xeon)."]}